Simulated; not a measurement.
{"title": "Electromigration barriers: the Pd vacancy on Pd2Si(11-21)", "crystal": {"formula": "Pd2Si", "structure": "Fe2P type", "space group": "P-62m (189)", "r²SCAN conventional cell's edges in Å, and its angles": [6.471, 6.471, 3.501, 90.0, 90.0, 120.0]}, "face": "A bare cut whose top atoms have shifted to the lowest form that was found within its own cell, 0.006 J/m² under the relaxed ideal cut in r²SCAN. The learned potentials PET-MAD and PET-OMat proposed such forms, and DFT relaxed their lowest few. There was no search for a wider reconstruction or for segregation. It has Pd and Si outermost. The face was chosen before that search, among relaxed ideal cuts. Of this plane's 4 cuts this was the lowest in r²SCAN, at the exact composition. Of the 5 densest lattice planes that were compared, this had the lowest r²SCAN surface energy, as the mean of a cut's two sides. Those cuts are all between whole layers. A face with only part of its top layer wasn't among them, and can be lower.", "method": "Plane-wave PAW DFT, in a periodic slab of 108 atoms, 8.0 Å thick, with its lowest layers held, about 15 Å of vacuum and a dipole correction, at the perfect crystal's lattice at 0 K, with no spin–orbit coupling or zero-point energy. The learned potential PET-MAD proposed the starting structures, and gives none of the values. Structures and vibrations are r²SCAN's, without spin, with 0.25 eV of Gaussian smearing and k-points about 0.20 Å⁻¹ apart. Energies are single points on an interpolated mesh that is twice as fine, extrapolated from 0.15 eV of smearing to none, each with a search for lower electronic and magnetic states at 0.41 Å⁻¹. PBEsol and RPBE take those structures, scaled to their own volumes of the crystal. The smooth cutoff's middle is 390 eV in r²SCAN and 360 eV in the others. The vibrations of form 2, form 3, form 4, the saddle of hop 4 and the saddle of hop 5 were run separately, in 68 minutes on an H100, and aren't among its listed runs.", "lab_check": "This method missed its lab check. The main method differed from 11 measured barriers of a metal's own adatom, on faces of Al, Cu, Ir, Rh and W, by 22% on average (9 too high), and gave no value for 1 more. Our limit for passing is 20%. Vacancies, formation energies and compounds' faces are unchecked.", "our_tests": "In r²SCAN, on pure metals, larger slabs moved 47 defects' easiest barriers on average by 5% of their mean size (0.29 eV at most, and 8 by over 10%), their formation energies by 10% (0.22 eV, and 22), and 39 activation energies by 4% (0.28 eV, and 7). Denser k-points moved barriers and activation energies by under 1% on average, and δD's prefactor by up to twofold. Compounds' faces weren't tested so. A search can miss a lower form or route. ", "about": "As this defect travels it carries 1 Pd atom the other way. A migration barrier is the highest saddle of the lowest route found on which the defect advances without end, over the lowest form that has the same atoms, which needn't lie on that route. How much it carries depends on its number too, so the activation energy adds its formation energy, with atoms taken from or given to the bulk. That is an effective energy at 300 °C, with the chemical potentials that the bulk's single defects set at the exact composition. δD is its number per area in equilibrium, with its vibrations' entropy, times its diffusion coefficient and an atom's volume, on a terrace with no steps or thermal expansion. Neither δD nor the activation energy is given where it forms for under 0.15 eV in this slab, since a face with so cheap a defect wouldn't stay in this form. Rates are from classical harmonic transition-state theory, with the forms in equilibrium with each other, and are poor for barriers under about 0.15 eV. All methods use r²SCAN's vibrations of all the free atoms, in which any mode under 0.3 THz counts as that, but for a saddle's unstable one. Diffusion is that of a walk on the listed hops. A hop with no prefactor of its own takes that of r²SCAN's limiting one, and a form with no vibrations of its own takes the entropy of r²SCAN's lowest. The walk's count of parallel paths can be threefold off. The temperatures stand for a working chip, an accelerated test and the hottest step in making its wiring, at zero pressure. The current's force isn't calculated here. Lengths are in Å, volumes in Å³, charges in e and moments in μB. Directions have three indices. Bader charges are rough, and are left out where the program found their basins unstable.", "search": {"about": "The potential tried hops of near atoms of either element into an empty site, and of two in a chain where one alone fell back. The defect had to stay within about 5 Å across, with at most three further misplaced atoms or empty sites, and no deeper than 1.6 Å. It sought no saddle over 7 eV. r²SCAN screened the likely hops by single points, and refined the lowest routes by climbing-image elastic bands.", "on the potential": {"forms": 81, "elastic bands": 321}, "in r²SCAN": {"single points": 39, "relaxations": 7, "elastic bands": 8}}, "supercell": [[4.9981, 14.5252, 0.0], [-8.5377, 7.2626, 0.0], [0.0, 0.0, 23.0]], "top layers of the clean face, in r²SCAN": {"Pd": {"mean Bader charge": -0.43}}, "forms, with energies over each method's lowest": [{"form": 1, "energy, eV": {"r²SCAN": 0.0, "PBEsol": 0.0, "RPBE": 0.0}, "in r²SCAN": {"parts": [{"part": "Pd vacancy", "site's depth under the top": 0.2, "neighbours": {"Si": "1 at 2.18, 1 at 2.24, 1 at 2.77", "Pd": "1 at 2.63, 2 at 2.69, 1 at 3.08"}, "neighbours in the perfect cell": {"Si": "1 at 2.37, 1 at 2.42, 1 at 2.52", "Pd": "1 at 2.76, 1 at 2.81, 1 at 2.86, 1 at 2.98"}, "neighbours' mean Bader charges": {"Si": 0.72, "Pd": -0.46}}], "structure": {"elements, in order": "Si12Pd30Si24Pd41", "positions": [[-2.7065, 14.1175, 6.5], [0.4862, 3.4548, 7.6882], [-5.2056, 8.2965, 7.6882], [-4.3726, 12.159, 8.8763], [4.6514, 14.1175, 6.5], [-0.6936, 10.7174, 7.6882], [2.1523, 8.2965, 7.6882], [2.9853, 12.159, 8.8763], [-1.5266, 6.8549, 6.5], [-1.8735, 17.98, 7.6882], [0.9724, 15.5591, 7.6882], [-3.1927, 4.8964, 8.8763], [-7.2982, 8.7197, 6.5698], [-5.4926, 10.8423, 7.0059], [-5.0461, 13.6566, 7.0592], [-2.7863, 11.7343, 7.0592], [0.7134, 6.0841, 7.4352], [-2.6467, 8.9424, 7.4352], [-2.7863, 14.0237, 8.9461], [-7.1587, 8.8837, 9.3822], [-6.7121, 11.6981, 9.4355], [-4.4524, 9.7758, 9.4355], [0.0597, 8.7197, 6.5698], [1.8653, 10.8423, 7.0059], [2.3118, 13.6566, 7.0592], [-3.9661, 18.9969, 7.0592], [-0.4664, 13.3467, 7.4352], [-3.8265, 16.205, 7.4352], [4.5716, 14.0237, 8.9461], [0.1992, 8.8837, 9.3822], [0.6458, 11.6981, 9.4355], [2.9055, 9.7758, 9.4355], [-1.1202, 15.9823, 6.5698], [0.6854, 18.1049, 7.0059], [-3.8662, 6.394, 7.0592], [-1.6064, 4.4717, 7.0592], [-6.6444, 6.0841, 7.4352], [-1.4668, 1.6798, 7.4352], [-1.6064, 6.7611, 8.9461], [-0.9807, 16.1463, 9.3822], [-0.5341, 18.9607, 9.4355], [1.7256, 17.0384, 9.4355], [-2.3451, 8.7997, 9.969], [0.5282, 6.3675, 9.9457], [-6.0965, 10.0828, 11.2509], [-5.2683, 14.0174, 12.5151], [-2.3885, 11.7413, 12.4574], [-7.7319, 8.4336, 13.8465], [-6.8438, 12.3318, 14.5292], [-3.6752, 10.1607, 14.3141], [-3.5181, 16.073, 9.9681], [-0.6534, 13.626, 9.9449], [1.2525, 10.1031, 11.2387], [2.1003, 13.9949, 12.5451], [-3.5575, 19.0183, 12.4847], [-0.3243, 8.3814, 13.885], [0.5784, 12.3524, 14.5095], [-4.922, 17.273, 14.4161], [-1.1673, 1.533, 9.9563], [-6.829, 6.3807, 10.0003], [0.0738, 17.3562, 11.2312], [-4.08, 6.7356, 12.563], [-1.2118, 4.4602, 12.4496], [-1.4926, 15.649, 13.8867], [-5.5363, 5.1243, 14.4199], [-2.5927, 2.7032, 14.4426], [-2.1459, 11.4368, 9.8681], [-5.4832, 14.2373, 9.905], [-4.5333, 11.9487, 11.384], [-2.9165, 14.2055, 11.747], [0.0996, 2.4169, 11.7936], [-6.2609, 7.7309, 11.991], [-3.8845, 9.2034, 12.0867], [1.2119, 4.9623, 12.0641], [-6.0332, 10.1917, 13.7079], [-4.4182, 12.452, 14.2244], [-2.669, 7.9746, 14.2206], [-0.4511, 6.0476, 14.1127], [-0.2641, 3.2849, 14.4131], [-3.3235, 18.6957, 9.8773], [1.883, 14.2361, 9.9085], [2.8371, 11.9459, 11.3908], [4.4758, 14.1887, 11.7628], [-1.0914, 9.6864, 11.8173], [1.0434, 7.748, 11.8395], [-5.0521, 16.445, 12.0685], [0.063, 12.2195, 12.074], [1.3528, 10.1975, 13.6918], [3.0682, 12.3938, 14.2084], [-3.7926, 15.2224, 14.242], [-1.6096, 13.2882, 14.1047], [1.9918, 7.4456, 14.431], [-1.338, 10.5339, 14.4465], [-0.9608, 4.1625, 9.8508], [-4.312, 6.9773, 9.9265], [-3.3412, 4.6748, 11.3683], [-1.7396, 6.9371, 11.7455], [-2.2592, 16.9441, 11.8269], [-0.1203, 14.9962, 11.8364], [2.3139, 16.4466, 12.0745], [-1.1185, 19.4739, 12.051], [0.1515, 17.4528, 13.6862], [-3.1274, 5.119, 14.1846], [3.555, 15.185, 14.2474], [-2.6629, 20.6227, 14.0976], [0.8035, 14.7341, 14.4445], [-2.5971, 17.8389, 14.4174]]}}}, {"form": 2, "energy, eV": {"r²SCAN": 0.01, "PBEsol": 0.01, "RPBE": 0.0}, "in r²SCAN": {"parts": [{"part": "Pd vacancy", "site's depth under the top": 0.1}], "its vibrations' entropy over form 1's, in k": -0.3, "its share of these defects at 300 °C": 0.38}}, {"form": 3, "energy, eV": {"r²SCAN": 0.01, "PBEsol": 0.13, "RPBE": 0.05}, "in r²SCAN": {"parts": [{"part": "Pd vacancy", "site's depth under the top": 0.3}], "its vibrations' entropy over form 1's, in k": -3.0, "its share of these defects at 300 °C": 0.02}}, {"form": 4, "energy, eV": {"r²SCAN": 0.01, "PBEsol": 0.13, "RPBE": 0.05}, "in r²SCAN": {"parts": [{"part": "Pd vacancy", "site's depth under the top": 0.4}], "its vibrations' entropy over form 1's, in k": -3.0, "its share of these defects at 300 °C": 0.02}}, {"form": 5, "energy, eV": {"r²SCAN": 0.24, "PBEsol": 0.34, "RPBE": 0.25}, "in r²SCAN": {"parts": [{"part": "Pd vacancy", "site's depth under the top": 0.3}]}}, {"form": 6, "energy, eV": {"r²SCAN": 0.24, "PBEsol": 0.35, "RPBE": 0.25}, "in r²SCAN": {"parts": [{"part": "Pd vacancy", "site's depth under the top": 0.3}]}}], "hops, with energies likewise": [{"hop": 1, "from form": 6, "to form": 5, "moves": ["Pd goes 0.52 Å", "Pd goes 0.41 Å", "Si goes 0.4 Å", "Pd goes 0.4 Å", "Si goes 0.38 Å"], "saddle, eV": {"r²SCAN": 0.29, "PBEsol": 0.3, "RPBE": 0.27}}, {"hop": 2, "from form": 3, "to form": 2, "moves": ["Pd goes 2.59 Å, from Pd's site to Pd's site"], "saddle, eV": {"r²SCAN": 0.53, "PBEsol": 0.68, "RPBE": 0.47}}, {"hop": 3, "from form": 4, "to form": 1, "moves": ["Pd goes 2.61 Å, from Pd's site to Pd's site"], "saddle, eV": {"r²SCAN": 0.53, "PBEsol": 0.69, "RPBE": 0.47}}, {"hop": 4, "from form": 4, "to form": 6, "moves": ["Pd goes 2.82 Å, from Pd's site to Pd's site"], "saddle, eV": {"r²SCAN": 0.92, "PBEsol": 1.14, "RPBE": 0.87}, "r²SCAN Vineyard prefactor from form 1, THz": 0.47}, {"hop": 5, "from form": 3, "to form": 5, "moves": ["Pd goes 2.83 Å, from Pd's site to Pd's site"], "saddle, eV": {"r²SCAN": 0.92, "PBEsol": 1.13, "RPBE": 0.87}, "r²SCAN Vineyard prefactor from form 1, THz": 0.53}, {"hop": 6, "from form": 1, "to form": 3, "moves": ["Pd goes 2.62 Å, from Pd's site to Pd's site"], "saddle, eV": {"r²SCAN": 1.0, "PBEsol": 1.22, "RPBE": 0.86}, "r²SCAN Vineyard prefactor from form 1, THz": 2.5}, {"hop": 7, "from form": 2, "to form": 4, "moves": ["Pd goes 2.63 Å, from Pd's site to Pd's site"], "saddle, eV": {"r²SCAN": 1.0, "PBEsol": 1.22, "RPBE": 0.86}, "r²SCAN Vineyard prefactor from form 1, THz": 2.7}], "directions": {"along [11-2]": {"note": "In r²SCAN the lowest routes run no nearer than 50° to this direction, and count by their component. To go straight that way takes a higher hop.", "the hops in one period of r²SCAN's route, each in some orientation and sense": [6, 5, 1, 4, 3], "limiting hop": {"r²SCAN": 6, "PBEsol": 6, "RPBE": 7}, "migration barrier, eV": {"r²SCAN": 1.0, "PBEsol": 1.22, "RPBE": 0.86, "spread": "0.36 eV, or 35% of their mean size"}, "activation energy, with its formation, eV": {"r²SCAN": 1.67, "PBEsol": 1.93, "RPBE": 1.45, "spread": "0.49 eV, or 29% of their mean size"}, "rates": {"r²SCAN unstable mode, i THz": 2.5, "r²SCAN Vineyard prefactor from form 1, in the fixed cell, THz": 2.5, "prefactor in a method with another limiting hop or lowest form, from r²SCAN's vibrations of those, as used, THz": {"RPBE": 3.7}, "log10 of the passages over one such saddle each way, per second, over the number of defects in the lowest form": {"100 °C": {"r²SCAN": -1.1, "PBEsol": -4.1, "RPBE": 1.0, "spread": 5.1}, "300 °C": {"r²SCAN": 3.6, "PBEsol": 1.7, "RPBE": 5.0, "spread": 3.3}, "400 °C": {"r²SCAN": 4.9, "PBEsol": 3.3, "RPBE": 6.1, "spread": 2.8}}}, "log10 of the defect's own diffusion coefficient at 300 °C, in cm²/s": {"r²SCAN": -11.0, "PBEsol": -12.8, "RPBE": -9.7}, "log10 of δD, in cm³/s": {"100 °C": {"r²SCAN": -32.5, "PBEsol": -35.8, "RPBE": -29.5, "spread": 6.3}, "300 °C": {"r²SCAN": -24.5, "PBEsol": -26.6, "RPBE": -22.6, "spread": 4.0}, "400 °C": {"r²SCAN": -22.4, "PBEsol": -24.1, "RPBE": -20.7, "spread": 3.4}}, "limiting saddle, in r²SCAN": {"moving atoms": [{"element": "Pd", "off the straight line": 0.3, "neighbours": {"Si": "1 at 2.25, 1 at 2.28", "Pd": "1 at 2.85, 1 at 2.98"}, "Bader charge": -0.48}], "structure": {"elements, in order": "Si12Pd30Si24Pd41", "positions": [[-2.7065, 14.1175, 6.5], [0.4862, 3.4548, 7.6882], [-5.2056, 8.2965, 7.6882], [-4.3726, 12.159, 8.8763], [4.6514, 14.1175, 6.5], [-0.6936, 10.7174, 7.6882], [2.1523, 8.2965, 7.6882], [2.9853, 12.159, 8.8763], [-1.5266, 6.8549, 6.5], [-1.8735, 17.98, 7.6882], [0.9724, 15.5591, 7.6882], [-3.1927, 4.8964, 8.8763], [-7.2982, 8.7197, 6.5698], [-5.4926, 10.8423, 7.0059], [-5.0461, 13.6566, 7.0592], [-2.7863, 11.7343, 7.0592], [0.7134, 6.0841, 7.4352], [-2.6467, 8.9424, 7.4352], [-2.7863, 14.0237, 8.9461], [-7.1587, 8.8837, 9.3822], [-6.7121, 11.6981, 9.4355], [-4.4524, 9.7758, 9.4355], [0.0597, 8.7197, 6.5698], [1.8653, 10.8423, 7.0059], [2.3118, 13.6566, 7.0592], [-3.9661, 18.9969, 7.0592], [-0.4664, 13.3467, 7.4352], [-3.8265, 16.205, 7.4352], [4.5716, 14.0237, 8.9461], [0.1992, 8.8837, 9.3822], [0.6458, 11.6981, 9.4355], [2.9055, 9.7758, 9.4355], [-1.1202, 15.9823, 6.5698], [0.6854, 18.1049, 7.0059], [-3.8662, 6.394, 7.0592], [-1.6064, 4.4717, 7.0592], [-6.6444, 6.0841, 7.4352], [-1.4668, 1.6798, 7.4352], [-1.6064, 6.7611, 8.9461], [-0.9807, 16.1463, 9.3822], [-0.5341, 18.9607, 9.4355], [1.7256, 17.0384, 9.4355], [-2.3431, 8.7927, 9.9611], [0.5252, 6.3613, 9.9592], [-6.0745, 10.1089, 11.2598], [-5.1208, 14.0736, 12.4516], [-2.4099, 11.6086, 12.5304], [-7.7953, 8.4072, 13.6705], [-6.8362, 12.2305, 14.5615], [-3.6458, 10.1225, 14.3778], [-3.5176, 16.0673, 9.9267], [-0.6666, 13.6055, 9.9653], [1.2408, 10.1235, 11.243], [2.2676, 14.0739, 12.4398], [-3.6269, 18.7802, 12.5178], [-0.2832, 8.2666, 13.8529], [0.53, 12.1749, 14.5738], [-4.8365, 17.3006, 14.4098], [-1.1576, 1.5607, 9.8745], [-6.8371, 6.3558, 10.0368], [0.058, 17.3713, 11.2254], [-4.0264, 6.7442, 12.5369], [-1.2212, 4.3908, 12.4512], [-1.4138, 15.4555, 13.8135], [-5.3732, 4.7742, 14.5087], [-2.5472, 2.5963, 14.5241], [-2.138, 11.4081, 9.8724], [-5.4577, 14.2429, 9.8845], [-4.5276, 11.9798, 11.3702], [-2.6296, 13.9929, 11.7746], [0.1121, 2.3609, 11.7229], [-6.1378, 7.7326, 11.9194], [-3.8408, 9.2821, 12.0909], [1.1952, 4.9167, 12.0991], [-6.0164, 10.1107, 13.7445], [-4.4257, 12.4021, 14.2092], [-2.682, 7.8945, 14.1732], [-0.4342, 5.97, 14.1889], [-0.2451, 3.2162, 14.3794], [-3.3141, 18.6833, 9.9037], [1.8913, 14.2391, 9.8388], [2.8158, 11.9898, 11.362], [4.8339, 13.8737, 11.9983], [-1.0722, 9.6094, 11.8273], [1.1302, 7.7416, 11.8133], [-5.0293, 16.5324, 12.0477], [-0.0025, 12.1753, 12.1121], [1.3797, 10.0968, 13.7023], [2.9775, 12.37, 14.1568], [-3.7476, 15.2156, 14.1468], [-1.6582, 13.1412, 14.2629], [2.0545, 7.3126, 14.3733], [-1.286, 10.389, 14.494], [-0.976, 4.1907, 9.8909], [-4.3009, 6.9828, 9.8668], [-3.3954, 4.7036, 11.3745], [-1.5876, 6.8154, 11.7628], [-2.2479, 16.8064, 11.8125], [0.0203, 14.9952, 11.7866], [2.3962, 16.5116, 12.0492], [-1.2341, 19.4079, 12.1721], [0.2301, 17.2357, 13.675], [-3.0227, 4.9737, 14.1717], [3.5729, 15.1056, 14.2368], [-1.5824, 21.1959, 14.5246], [0.8553, 14.4935, 14.3805], [-2.4309, 17.8246, 14.3751]]}}}, "across [11-2]": {"note": "In r²SCAN the lowest routes run no nearer than 40° to this direction, and count by their component. To go straight that way takes a higher hop.", "the hops in one period of r²SCAN's route, each in some orientation and sense": [6, 5, 1, 4, 3], "limiting hop": {"r²SCAN": 6, "PBEsol": 6, "RPBE": 4}, "migration barrier, eV": {"r²SCAN": 1.0, "PBEsol": 1.22, "RPBE": 0.87, "spread": "0.35 eV, or 34% of their mean size"}, "activation energy, with its formation, eV": {"r²SCAN": 1.67, "PBEsol": 1.93, "RPBE": 1.46, "spread": "0.48 eV, or 28% of their mean size"}, "rates": {"r²SCAN unstable mode, i THz": 2.5, "r²SCAN Vineyard prefactor from form 1, in the fixed cell, THz": 2.5, "prefactor in a method with another limiting hop or lowest form, from r²SCAN's vibrations of those, as used, THz": {"RPBE": 0.63}, "log10 of the passages over one such saddle each way, per second, over the number of defects in the lowest form": {"100 °C": {"r²SCAN": -1.1, "PBEsol": -4.1, "RPBE": 0.1, "spread": 4.2}, "300 °C": {"r²SCAN": 3.6, "PBEsol": 1.7, "RPBE": 4.2, "spread": 2.5}, "400 °C": {"r²SCAN": 4.9, "PBEsol": 3.3, "RPBE": 5.3, "spread": 2.0}}}, "log10 of the defect's own diffusion coefficient at 300 °C, in cm²/s": {"r²SCAN": -11.6, "PBEsol": -13.4, "RPBE": -11.0}, "log10 of δD, in cm³/s": {"100 °C": {"r²SCAN": -32.8, "PBEsol": -36.0, "RPBE": -30.8, "spread": 5.2}, "300 °C": {"r²SCAN": -25.1, "PBEsol": -27.1, "RPBE": -23.9, "spread": 3.2}, "400 °C": {"r²SCAN": -23.0, "PBEsol": -24.7, "RPBE": -22.0, "spread": 2.7}}, "limiting saddle, in r²SCAN": {"moving atoms": [{"element": "Pd", "off the straight line": 0.3, "neighbours": {"Si": "1 at 2.25, 1 at 2.28", "Pd": "1 at 2.85, 1 at 2.98"}, "Bader charge": -0.48}], "structure": {"elements, in order": "Si12Pd30Si24Pd41", "positions": [[-2.7065, 14.1175, 6.5], [0.4862, 3.4548, 7.6882], [-5.2056, 8.2965, 7.6882], [-4.3726, 12.159, 8.8763], [4.6514, 14.1175, 6.5], [-0.6936, 10.7174, 7.6882], [2.1523, 8.2965, 7.6882], [2.9853, 12.159, 8.8763], [-1.5266, 6.8549, 6.5], [-1.8735, 17.98, 7.6882], [0.9724, 15.5591, 7.6882], [-3.1927, 4.8964, 8.8763], [-7.2982, 8.7197, 6.5698], [-5.4926, 10.8423, 7.0059], [-5.0461, 13.6566, 7.0592], [-2.7863, 11.7343, 7.0592], [0.7134, 6.0841, 7.4352], [-2.6467, 8.9424, 7.4352], [-2.7863, 14.0237, 8.9461], [-7.1587, 8.8837, 9.3822], [-6.7121, 11.6981, 9.4355], [-4.4524, 9.7758, 9.4355], [0.0597, 8.7197, 6.5698], [1.8653, 10.8423, 7.0059], [2.3118, 13.6566, 7.0592], [-3.9661, 18.9969, 7.0592], [-0.4664, 13.3467, 7.4352], [-3.8265, 16.205, 7.4352], [4.5716, 14.0237, 8.9461], [0.1992, 8.8837, 9.3822], [0.6458, 11.6981, 9.4355], [2.9055, 9.7758, 9.4355], [-1.1202, 15.9823, 6.5698], [0.6854, 18.1049, 7.0059], [-3.8662, 6.394, 7.0592], [-1.6064, 4.4717, 7.0592], [-6.6444, 6.0841, 7.4352], [-1.4668, 1.6798, 7.4352], [-1.6064, 6.7611, 8.9461], [-0.9807, 16.1463, 9.3822], [-0.5341, 18.9607, 9.4355], [1.7256, 17.0384, 9.4355], [-2.3431, 8.7927, 9.9611], [0.5252, 6.3613, 9.9592], [-6.0745, 10.1089, 11.2598], [-5.1208, 14.0736, 12.4516], [-2.4099, 11.6086, 12.5304], [-7.7953, 8.4072, 13.6705], [-6.8362, 12.2305, 14.5615], [-3.6458, 10.1225, 14.3778], [-3.5176, 16.0673, 9.9267], [-0.6666, 13.6055, 9.9653], [1.2408, 10.1235, 11.243], [2.2676, 14.0739, 12.4398], [-3.6269, 18.7802, 12.5178], [-0.2832, 8.2666, 13.8529], [0.53, 12.1749, 14.5738], [-4.8365, 17.3006, 14.4098], [-1.1576, 1.5607, 9.8745], [-6.8371, 6.3558, 10.0368], [0.058, 17.3713, 11.2254], [-4.0264, 6.7442, 12.5369], [-1.2212, 4.3908, 12.4512], [-1.4138, 15.4555, 13.8135], [-5.3732, 4.7742, 14.5087], [-2.5472, 2.5963, 14.5241], [-2.138, 11.4081, 9.8724], [-5.4577, 14.2429, 9.8845], [-4.5276, 11.9798, 11.3702], [-2.6296, 13.9929, 11.7746], [0.1121, 2.3609, 11.7229], [-6.1378, 7.7326, 11.9194], [-3.8408, 9.2821, 12.0909], [1.1952, 4.9167, 12.0991], [-6.0164, 10.1107, 13.7445], [-4.4257, 12.4021, 14.2092], [-2.682, 7.8945, 14.1732], [-0.4342, 5.97, 14.1889], [-0.2451, 3.2162, 14.3794], [-3.3141, 18.6833, 9.9037], [1.8913, 14.2391, 9.8388], [2.8158, 11.9898, 11.362], [4.8339, 13.8737, 11.9983], [-1.0722, 9.6094, 11.8273], [1.1302, 7.7416, 11.8133], [-5.0293, 16.5324, 12.0477], [-0.0025, 12.1753, 12.1121], [1.3797, 10.0968, 13.7023], [2.9775, 12.37, 14.1568], [-3.7476, 15.2156, 14.1468], [-1.6582, 13.1412, 14.2629], [2.0545, 7.3126, 14.3733], [-1.286, 10.389, 14.494], [-0.976, 4.1907, 9.8909], [-4.3009, 6.9828, 9.8668], [-3.3954, 4.7036, 11.3745], [-1.5876, 6.8154, 11.7628], [-2.2479, 16.8064, 11.8125], [0.0203, 14.9952, 11.7866], [2.3962, 16.5116, 12.0492], [-1.2341, 19.4079, 12.1721], [0.2301, 17.2357, 13.675], [-3.0227, 4.9737, 14.1717], [3.5729, 15.1056, 14.2368], [-1.5824, 21.1959, 14.5246], [0.8553, 14.4935, 14.3805], [-2.4309, 17.8246, 14.3751]]}}}}, "for reference, copper's vacancy on (111), calculated alike": {"migration barrier, eV": {"r²SCAN": 0.74, "PBEsol": 0.75, "RPBE": 0.63}, "activation energy, with its formation, eV": {"r²SCAN": 1.61, "PBEsol": 1.68, "RPBE": 1.35}}, "doubts": ["Some of these results are doubtful; see the notes after them."], "notes_on_the_results": {"doubts": ["The crystal distorts easily: one vacancy or antisite can shift half of the bulk cell's atoms by about 0.08 Å or more, so its defects' energies and entropies may depend on the cell more than most crystals' do.", "The perfect crystal is close to unstable: its cell's softest vibration, of 0.4 THz, goes to 0.8i THz when its lengths grow by 1%. So its harmonic entropies and prefactors, and the numbers of defects and rates that rest on them, may be off tenfold or more."]}, "run_times": ["r²SCAN relaxation of the crystal, and its stresses in each functional, in the DFT code (9 atoms): 95 s on 16 vCPUs (AMD EPYC).", "r²SCAN relaxation of the clean face in the DFT code (36 atoms): 16 s on 16 vCPUs (AMD EPYC).", "r²SCAN relaxation, 2 runs (107 to 108 atoms): 11 to 13 s each on one H100.", "r²SCAN single point, with a search for lower electronic states, in the DFT code, 14 runs (107 to 108 atoms): 21 to 24 s each on one H100.", "PBEsol single point, with a search for lower electronic states, in the DFT code, 14 runs (107 to 108 atoms): 12 to 13 s each on one H100.", "RPBE single point, with a search for lower electronic states, in the DFT code, 14 runs (107 to 108 atoms): 12 to 15 s each on one H100.", "r²SCAN vibrations in the DFT code (108 atoms): 266 s on one H100.", "search for forms and paths on a learned potential (107 atoms): 3,455 s on 16 vCPUs (AMD EPYC).", "r²SCAN single points on proposed structures in the DFT code, 7 runs (107 atoms): 152 to 1,280 s each on 16 vCPUs (AMD EPYC, Intel Xeon).", "r²SCAN relaxation, 6 runs (107 atoms): 110 to 291 s each on 16 vCPUs (AMD EPYC, Intel Xeon).", "r²SCAN climbing-image elastic band in the DFT code, 2 runs (107 atoms): 752 to 884 s each on 16 vCPUs (AMD EPYC).", "r²SCAN climbing-image elastic band in the DFT code, 6 runs (107 atoms): 35 to 43 s each on one H100.", "r²SCAN vibrations, for some of the atoms, in the DFT code, 3 runs (107 atoms): 3,836 to 15,686 s each on 16 vCPUs (AMD EPYC, Intel Xeon, Intel Xeon 6975P-C).", "r²SCAN vibrations, for some of the atoms, in the DFT code, 12 runs (107 atoms): 152 to 163 s each on one H100."]}